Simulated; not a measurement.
{"formula": "Y4C2F", "space_group": "Imma", "property": "plasma frequency and Fermi velocity", "method": {"name": "r²SCAN", "program": "The DFT code and BoltzTraP2 26.3.1", "known_error": "In our tests on 28 metals, its plasma frequencies missed the measured ones by 13% in the median and were mostly too high, most of all in the magnets Fe and FeSn, at 1.7 and 2.6 times the measured."}, "notes": ["BoltzTraP2 interpolated the bands from 343 irreducible k-points. The sums over the Fermi surface are at 300 K, without spin–orbit coupling. The plasma frequency is Drude's, unscreened. All electrons are taken to have one mean free path λ, which isn't calculated. Correlations that make electrons heavier are left out."], "values": {"plasma_frequency_eV": 2.85, "rms_fermi_velocity_1e5_m_per_s": 3.82, "resistivity_times_mean_free_path_1e-16_ohm_m2": 23.8, "lowest_plasma_frequency_eV": 2.57, "highest_plasma_frequency_eV": 3.31, "resistivity_times_mean_free_path_along_best_axis_1e-16_ohm_m2": 17.6, "resistivity_times_mean_free_path_along_worst_axis_1e-16_ohm_m2": 30.0}, "structure": {"cell": {"a": 7.212, "b": 7.282, "c": 10.117}, "sites": [["Y", "8h", 0, 0.0171, 0.2433], ["Y", "8i", 0.2299, 0.25, 0.0064], ["C", "4a", 0, 0, 0], ["C", "4c", 0.25, 0.25, 0.25], ["F", "4b", 0, 0, 0.5]], "relaxed_in": "r²SCAN", "starting_structure": "a calculated one from the Alexandria database"}, "ground_state": {"method": "r²SCAN", "program": "dft", "energy_above_hull_meV_per_atom": 39, "magnetic_order": "none"}, "notes_on_the_results": {"notes": ["The plasma frequency is 3.31 eV along a, 2.62 along c and 2.57 along b, with a root mean square of 2.85. On their own k-mesh, these sums have 0.41 states per eV and atom at the Fermi level.", "The resistivity times λ is 17.6 × 10⁻¹⁶ Ω m² along a, 27.8 along c and 30.0 along b, with a harmonic mean of 23.8."]}, "run_times": {"this_property": ["r²SCAN single point with band energies, 5 runs (14 atoms, 192 k-points): from 8 s (bands at 58 k-points) to 24 s (bands at 320 k-points) on 16 vCPUs (AMD EPYC), summing to 90 s.", "BoltzTraP2, band interpolation and Boltzmann transport, 3 runs (14 atoms): from 3 s (4 bands, 58 irreducible k-points) to 4 s (5 bands, 125 irreducible k-points) on 4 vCPUs (AMD EPYC), summing to 10 s.", "Together these used 25 vCPU-minutes."]}}